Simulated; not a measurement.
{"formula": "Bi2GeSe4", "space_group": "R-3m", "property": "large polarons", "method": {"name": "r²SCAN+rVV10, by Fröhlich's model and Feynman's solution of it, from the band masses, the Born charges and the vibrations at Γ, with the response to a field in r²SCAN", "program": "dft", "known_error": "In our tests on six simple semiconductors and halides, the electrons' coupling lay within 20% of the value that follows from measurements in five (listed by Devreese, arXiv:cond-mat/0004497) and was half of it in CuCl (whose measured phonon we took from memory), and holes, edges of d or f bands and compounds of Pb, Bi or Po weren't tested."}, "notes": ["Spin–orbit coupling is left out. Where the edge is made of the p, d or f levels of Bi or Se, it can change a mass severalfold, and the other values change with the mass.", "Masses are in electron masses, at the polar phonons' energy from each band edge, and α is the Fröhlich coupling. The model leaves out short-range forces, which can trap a carrier whatever its α.", "Here k is in the reciprocal vectors of the cell that is given.", "The remaining notes are on the crystal's structure and ground state.", "The ground state's two gaps alone don't show whether spin–orbit coupling has inverted the bands.", "Without spin–orbit coupling, the gap in r²SCAN+rVV10 of a compound of Pb, Bi or Po can be far wider than the real one, as it is in PbTe and Bi₂Te₃.", "With spin–orbit coupling a gap in r²SCAN+rVV10 is usually too narrow, unless the bands are inverted, so it needn't be nearer the real one than the gap without."], "caution": "Some of these results are doubtful; see the notes after them.", "structure": {"cell": {"a": 4.092, "c": 39.115}, "sites": [["Bi", "6c", 0, 0, 0.4237], ["Ge", "3a", 0, 0, 0], ["Se", "6c", 0, 0, 0.1307], ["Se", "6c", 0, 0, 0.2935]], "relaxed_in": "r²SCAN+rVV10", "starting_structure": "a calculated one from the Alexandria database"}, "values": {"electron_frohlich_coupling": 0.742, "electron_polaron_binding_meV": 11, "electron_polaron_mass_m_e": 0.2, "hole_frohlich_coupling": 0.857, "hole_polaron_binding_meV": 14, "hole_polaron_mass_m_e": 0.31, "mean_longitudinal_polar_phonon_meV": 16}, "ground_state": {"method": "r²SCAN+rVV10", "program": "dft", "energy_above_hull_meV_per_atom": 27, "magnetic_order": "none"}, "notes_on_the_results": {"notes": ["ε∞ is 18.97 and ε₀ is too large to be sure of, and 1/ε∞ − 1/ε₀, as a mean over directions, is 0.0532. The longitudinal polar modes that screen most lie between 9 and 22 meV.", "Electrons, at the zone-boundary point k = (0, 0, 1.5): the conductivity mass is 0.17, and α uses ⟨√m⟩² = 0.19. Summed over the polar modes, α is 0.74, and with a mean phonon of 15 meV the length √(ħ/2mω) is 36.1 Å. The polaron is bound by 11.4 meV, and its mass is 0.20. By direction and band, the masses run from about 0.13 to 0.59 or more, so one mass stands for them only roughly.", "Holes, at the zone-boundary point k = (0, 0, 1.5): the conductivity mass is 0.26, and α uses ⟨√m⟩² = 0.27. Summed over the polar modes, α is 0.86, and with a mean phonon of 16 meV the length √(ħ/2mω) is 29.8 Å. The polaron is bound by 13.6 meV, and its mass is 0.31. Another valley at a point near k = (0, 0.31, 1.37), 0.12 eV further from the gap, is left out.", "The lowest vibration at Γ, at 8 cm⁻¹, is too near zero to tell whether the crystal would distort.", "With so narrow a calculated gap, ε∞ and a light band's mass can be far off, and the polarons' values with them.", "Spin–orbit coupling more than halves the gap in r²SCAN+rVV10, so these values, which leave it out, may be far off."]}, "run_times": {"this_property": ["r²SCAN+rVV10 finite-difference Γ-point phonons with their ground state, 2 runs (7 atoms): 47 s (256 k-points) and 2.1 min (968 k-points) on 16 vCPUs (AMD EPYC).", "r²SCAN DFPT permittivity and Born charges with their ground state (7 atoms, 256 k-points, 800-point k-mesh for the density and further k-points of its own for the field's response): 92 s on 16 vCPUs (AMD EPYC).", "r²SCAN+rVV10 single point with band energies, 4 runs (7 atoms, 128 k-points): from 5 s (bands at 11 k-points) to 8 s (bands at 56 k-points) on 4 vCPUs (AMD EPYC), summing to 24 s.", "Together these used 72 vCPU-minutes."]}}